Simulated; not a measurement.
{"material": "amorphous Nb₃₄Zr₃₀Y₂₀Sc₁₆ oxide", "nominal_atomic_percent": {"Nb": 11.37, "O": 66.56, "Sc": 5.35, "Y": 6.69, "Zr": 10.03}, "how_its_cells_were_made": "The learned potential PET-MAD-S 1.6 cooled 6 melts of about 100 atoms (starting temperature 3700 to 4300 K) at 86 to 240 K/ps, with its pressure corrected to DFT's, to 45% of their starting temperature, and then to 300 K in a few ps. VASP, in r²SCAN+rVV10 without spin, then relaxed each glass's atoms and volume at 0 K. Springs kept the hot anions from pairing. So fast a quench leaves more disorder than a real glass has, and the composition may really crystallise or unmix.", "cell": "Number 2 of 6. One cell's values scatter about the glass's.", "atoms_in_the_cell": {"Nb": 11, "O": 67, "Sc": 6, "Y": 7, "Zr": 10}, "structure": {"method": "A learned potential's quench, last relaxed in r²SCAN+rVV10 by our DFT code.", "cubic_cell_side_angstrom": 10.741, "positions_angstrom": {"Nb": [[10.07, 5.94, 9.0], [6.82, 10.06, 6.58], [0.81, 7.51, 5.3], [2.12, 9.21, 2.2], [1.17, 2.18, 6.71], [4.83, 7.11, 6.82], [10.53, 6.04, 1.57], [1.18, 2.13, 2.39], [3.46, 1.42, 8.8], [8.15, 3.62, 1.03], [5.19, 7.93, 1.36]], "O": [[2.23, 6.25, 5.38], [6.83, 3.68, 2.68], [7.04, 10.64, 8.58], [2.69, 5.32, 9.41], [7.95, 3.99, 5.22], [0.47, 6.19, 3.46], [3.96, 9.41, 2.46], [6.99, 6.95, 1.85], [10.57, 3.48, 6.47], [4.09, 8.26, 5.59], [8.56, 9.44, 7.03], [9.06, 1.24, 4.94], [3.68, 0.12, 4.67], [4.9, 0.59, 9.76], [5.1, 2.89, 8.58], [3.07, 2.13, 2.51], [6.33, 8.18, 7.53], [3.18, 1.37, 6.84], [8.97, 5.38, 0.1], [6.49, 1.83, 0.65], [5.06, 6.44, 0.18], [2.07, 7.44, 1.79], [7.56, 2.54, 7.63], [6.63, 8.5, 10.34], [1.43, 8.66, 6.64], [6.85, 8.91, 4.94], [0.08, 1.55, 8.2], [9.69, 7.66, 1.86], [4.95, 10.23, 7.21], [2.72, 10.34, 8.56], [0.3, 2.42, 0.78], [4.22, 5.3, 7.18], [0.37, 6.69, 10.56], [6.3, 6.1, 5.9], [8.65, 7.27, 8.98], [5.72, 1.35, 3.1], [8.51, 2.69, 10.1], [8.8, 10.7, 10.7], [8.23, 6.51, 4.19], [10.22, 6.38, 5.98], [8.77, 5.01, 7.8], [1.5, 9.76, 0.53], [9.71, 8.6, 4.8], [4.61, 6.92, 2.89], [4.35, 4.22, 3.27], [0.53, 3.04, 3.78], [0.85, 6.5, 8.07], [3.87, 3.57, 0.25], [6.56, 4.37, 0.34], [2.29, 3.53, 5.75], [3.85, 7.82, 8.31], [6.31, 5.54, 8.65], [0.05, 4.17, 9.33], [1.09, 0.55, 5.7], [6.46, 0.69, 5.38], [6.51, 9.43, 2.2], [1.46, 4.71, 1.48], [9.38, 4.61, 2.31], [2.28, 1.63, 10.23], [1.37, 8.92, 3.98], [4.03, 8.79, 0.03], [8.54, 2.02, 2.29], [2.25, 3.1, 8.26], [0.81, 0.31, 2.77], [8.91, 10.16, 2.89], [5.67, 3.2, 5.5], [10.63, 9.32, 9.16]], "Sc": [[2.26, 5.02, 7.28], [7.16, 6.4, 10.35], [9.43, 3.09, 8.18], [8.66, 9.28, 9.15], [4.64, 4.9, 9.62], [5.34, 10.19, 3.84]], "Y": [[0.26, 0.47, 10.17], [2.7, 5.71, 3.15], [8.25, 7.28, 6.31], [6.28, 5.55, 3.66], [3.87, 2.35, 4.8], [9.92, 4.67, 4.59], [1.79, 8.21, 9.47]], "Zr": [[10.27, 10.53, 4.41], [6.66, 1.77, 9.32], [7.4, 2.26, 4.34], [5.01, 2.93, 1.79], [5.15, 9.31, 9.18], [2.99, 10.01, 6.35], [7.71, 0.34, 1.52], [8.19, 8.21, 3.11], [1.82, 3.76, 10.38], [6.55, 4.22, 6.99]]}}, "density": {"method": "The volume that VASP's r²SCAN+rVV10 gave after the learned potential's quench.", "known_error": "It was 4% from the measured density (root mean square) in 45 oxide glasses and dense films.", "g_per_cm3": 5.22}, "thermal_conductivity": {"method": "Calculated by the harmonic theory of Allen and Feldman, in r²SCAN+rVV10 without spin, by our plane-wave PAW DFT code. That relaxed the cell's atoms again at its volume, to 0.003 eV/Å, and found its force constants by perturbation theory, at 500 eV and Γ. They were interpolated to 4×4×4 wavevectors, with the long-ranged forces of the Born charges. A mode's diffusivity sums its couplings to the others by the heat flux, and we gave that sum's delta function a Gaussian's standard deviation of 1.1 meV, which is four spacings of the lower half of the modes. The modes have Bose–Einstein statistics, and the structure is frozen at every temperature. Anharmonicity, the long free paths of sound waves, any electrons' heat and a film's interfaces are left out.", "known_error": "It usually reads low, and it failed its check on films. For about 55 bulk oxide glasses at room temperature, it gave a median 0.8 of the measured value, and 0.65 to 1.1 for eight in ten. About a quarter of those were measured as diffusivities, which we multiplied by our own heat capacities. For 19 oxide and nitride films the median was 0.8 too, but that range was 0.5 to 1.6, and it predicted the changes between one laboratory's films no better than assuming none. In–Zn and In–Ga–Zn oxides read 0.45 to 0.75, and no oxide of Hf or Zr could be checked. Other temperatures are nearly unchecked, and the cold values can be much lower still, as Si₃N₄'s was at 100 K.", "cautions": ["Some of these results are doubtful; see the notes after them."], "at_300_k_w_per_m_k": 1.07, "along_x_y_and_z_at_300_k_w_per_m_k": [1.07, 1.08, 1.04], "by_temperature_w_per_m_k": {"100 K": 0.538, "150 K": 0.746, "200 K": 0.892, "250 K": 0.994, "300 K": 1.07, "400 K": 1.15, "500 K": 1.2, "600 K": 1.23}, "notes_on_the_results": {"cautions": ["In this cell, some interpolated modes away from Γ are imaginary, and are left out.", "In this cell, halving or doubling the Gaussian changes the value at 100 K by 13%."]}}, "dielectric_response": {"method": "Perturbation theory in r²SCAN+rVV10 by our DFT code, on a shifted 2×2×2 mesh, with the ions' part from the harmonic modes at Γ. One soft mode can dominate that part in a cell.", "known_error": "These weren't themselves checked against measurements. In 356 oxide cells both constants were a median 2% above those of a method in VASP, whose static constant erred by about 25% against measured oxides. That one was 1.6 to 1.8 times too high for five of nine films with much La or Zr, and only 0.4 to 0.6 of the four highest measured constants, those of Nb₂O₅, SrTa₂O₆, LaLuO₃ and a bismuth borate.", "electronic_dielectric_constant": 4.76, "static_dielectric_constant": 28.9, "mean_born_charges_e": {"Nb": 5.71, "O": -2.5, "Sc": 3.9, "Y": 4.16, "Zr": 5.21}}, "notes_on_the_results": {"remarks": ["1 of the 6 melts showed Bragg peaks at first, and ended amorphous only when cooled again, faster."]}, "run_times": ["r²SCAN+rVV10 relaxation, perturbation theory with a field and Allen–Feldman sums in our DFT code (101 atoms): 634 s on 16 vCPUs (AMD EPYC)."]}